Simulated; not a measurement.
{"formula": "Co2MnSn", "space_group": "Fm-3m", "property": "vacancy", "of": {"defect": "Mn vacancy", "ends_as": "Co on Mn's site beside a vacancy of Co", "charge": 0}, "method": {"name": "r²SCAN supercell, relaxed in a fixed cell", "program": "dft", "known_error": "In 25 pure metals the vacancy's energy was 0.3 eV from the measured one on average and up to 1.1 eV off; no alloy or metallic compound was checked, and of magnetic compounds only two oxides, whose O vacancies were 0.3 and 0.9 eV too high."}, "notes": ["It is in a ferromagnetic supercell of 64 atoms that repeats every 10.3 Å.", "In the compound the chemical potential of Mn is at most its element's, and wherever it is lower, the vacancy costs less by as much.", "The values leave out spin–orbit coupling.", "The remaining notes are on the crystal's structure and ground state.", "A non-collinear magnetic order, of which none was calculated, may be lower.", "r²SCAN can give a metal moments that are too large, or that the real one lacks, and can choose the wrong order."], "values": {"formation_energy_with_its_atom_put_in_its_element_eV": 1.16, "the_same_with_no_atom_moved_eV": 2.78, "element_as": "antiferromagnetic δ-Mn (space group Im-3m, lower in r²SCAN than its usual form)", "change_of_net_moment_muB": 1.1}, "structure": {"cell": {"a": 5.951}, "sites": [["Co", "8c", 0.25, 0.25, 0.25], ["Mn", "4a", 0, 0, 0], ["Sn", "4b", 0.5, 0.5, 0.5]], "relaxed_in": "r²SCAN", "starting_structure": "a measured one from the Crystallography Open Database"}, "ground_state": {"method": "r²SCAN", "program": "dft", "energy_above_hull_meV_per_atom": 0, "magnetic_order": "ferromagnetic"}, "notes_on_the_results": {"notes": ["Relaxing moves the nearest atoms: 8 Co by 0.03 to 2.54 Å inwards; 6 Sn by 0.01 Å outwards on average. One Co atom moves into the empty site and leaves its own, so the defect is an antisite beside a vacancy of Co. The distances that shorten by 0.4 Å or more, to under 3.6 Å, are 3 Co–Co from 4.21 to 2.49 Å, 1 Co–Co from 5.15 to 2.51 Å, 3 Co–Co from 2.98 to 2.54 Å and 3 Co–Sn from 4.93 to 3.00 Å.", "A learned potential (PET-OMat) gave DFT its first guess. It also pushed the atoms around this vacancy to look for other minima, and the lowest that it reached in that way led DFT to the form that counts. Such a search can miss a still lower one. Also relaxed: the same site from its first guess, 1.59 eV higher (its largest move is Sn's 0.04 Å)."]}, "run_times": {"this_property": ["The learned potential PET-OMat, relaxations of a supercell with a vacancy (63 atoms, 1 defect position): 45 s on 16 vCPUs (AMD EPYC).", "r²SCAN relaxation in a fixed cell, 3 runs (3×3×3 k-mesh, spin-polarised): from 2.5 min (63 atoms, 3 steps) to 16 min (63 atoms, 4 steps) on 16 vCPUs (AMD EPYC), summing to 29 min.", "r²SCAN single point, 2 runs (4 atoms, spin-polarised): 11 s (432 k-points) and 44 s (3,456 k-points) on 4 vCPUs (Intel Xeon).", "r²SCAN single point, 2 runs (63 atoms, spin-polarised): 4.4 min (3×3×3 k-mesh) and 89 min (6×6×6 k-mesh) on 16 vCPUs.", "Together these used 33 vCPU-hours.", "Its runs, timed or not, include those on the perfect crystal, but not any shared ones behind its element's energy."]}}